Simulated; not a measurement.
{"formula": "Rb2KCmF6", "space_group": "P2_1/c", "property": "electric field gradients and quadrupole couplings", "method": {"name": "r²SCAN", "program": "dft", "known_error": "In our tests on 74 crystals, none a known magnet or with a U, 83 quadrupole couplings lay typically 10% from the measured ones, but small ones can be far off, and in four salts with nearly degenerate d orbitals Fe's Mössbauer splittings were mostly 1.6 to 3 times too large."}, "notes": ["The gradients are for atoms at rest. Vzz is the tensor's principal value of largest size. A coupling is the size of eQVzz/h, for the isotope's tabulated quadrupole moment Q (Stone, IAEA, INDC(NDS)-0833, 2021). A site's number counts its element's sites in the structure's order.", "Spin–orbit coupling is left out, which can move the gradients at and beside Cm. In our tests it moved some heavy elements' by next to nothing, and Bi's in Bi₂Se₃ by over half.", "The gradients are those of the magnetic state, whose order, uneven filling of the orbitals or slight distortion can give a site a gradient or an asymmetry that the structure's symmetry forbids. Where it makes a site's atoms differ, the largest is given. An NQR line leaves out the hyperfine field of that order, which would split it.", "The remaining notes are on the crystal's structure and ground state.", "Nearly all the compounds of Cm from which the hull is built are copies of like elements' compounds, so a missing competing phase is likelier than usual.", "The gap of a halide in r²SCAN is typically 25 to 35% too narrow, by our tests.", "With spin–orbit coupling a gap in r²SCAN is usually too narrow, so it needn't be nearer the real one than the gap without.", "r²SCAN can choose the wrong magnetic order, or give one to a crystal that really has none."], "caution": "Some of these results are doubtful; see the notes after them.", "structure": {"cell": {"a": 6.559, "b": 6.775, "c": 11.306, "beta": 124.62}, "sites": [["Rb", "4e", 0.2296, 0.0509, 0.7469], ["K", "2a", 0, 0, 0], ["Cm", "2d", 0.5, 0, 0.5], ["F", "4e", 0.1744, 0.1887, 0.4521], ["F", "4e", 0.2528, 0.7286, 0.4374], ["F", "4e", 0.3727, 0.0465, 0.2682]], "relaxed_in": "r²SCAN", "starting_structure": "a guess, made by putting other elements into another crystal's structure, with its cell estimated from like compounds, by learned potentials and a fit to DFT's volumes"}, "values": {"sites": {"Rb": {"Vzz_1e21_V_per_m2": -2.84, "asymmetry": 0.71, "isotope": "87Rb", "quadrupole_coupling_size_MHz": 9.17, "highest_NQR_line_MHz": 4.96}, "K": {"Vzz_1e21_V_per_m2": -0.77, "asymmetry": 0.26, "Vzz_axis": "at 36° to its shortest bond (to F)", "isotope": "39K", "quadrupole_coupling_size_MHz": 1.12, "highest_NQR_line_MHz": 0.569}, "Cm": {"Vzz_1e21_V_per_m2": null}, "F1": {"Vzz_1e21_V_per_m2": -0.79, "asymmetry": 0.84}, "F2": {"Vzz_1e21_V_per_m2": 0.91, "asymmetry": 0.81}, "F3": {"Vzz_1e21_V_per_m2": 0.93, "asymmetry": 0.09}}}, "ground_state": {"method": "r²SCAN", "program": "dft", "energy_above_hull_meV_per_atom": 33, "magnetic_order": "ferromagnetic", "kind_of_order_is_decided_in_this_method": false}, "notes_on_the_results": {"notes": ["In 10²¹ V/m², Vzz comes out as +8.12 (asymmetry 0.28) at Cm. That isn't given as a value, since the f shell may be partly filled, and this calculation can't be relied on for which of its orbitals are filled.", "Where the asymmetry is near 1, Vzz's sign and axis say little.", "The remaining notes are on the crystal's structure and ground state.", "The magnetic order is undecided, since the lowest states are too close to rank with confidence.", "The gap depends on the order: in r²SCAN and on the same k-points, another state, with opposed spins and no net moment, has a gap that is 0.07 eV wider."]}, "run_times": {"this_property": ["r²SCAN single point with electric field gradients (20 atoms, 100 k-points, spin-polarised): 61 s on 16 vCPUs (Intel Xeon)."]}}